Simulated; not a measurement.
{"formula": "La2Co3PtAs4", "space_group": "P-4m2", "property": "Bader charges", "method": {"name": "r²SCAN, with Bader's analysis of the density", "program": "our DFT code", "known_error": "In our tests on over 100 crystals, our DFT code's and VASP's mean charges of an element differed by 0.01 e in the median, and by about 0.3 e at most, in perchlorates, where our DFT code's match a calculation with all the electrons."}, "notes": ["Sites are numbered by element in the order of the structure's list, and are given only where an element's atoms differ by 0.05 e or more.", "A Bader charge is not an oxidation state: in a salt it's usually smaller, and in an alloy it also counts how the atoms share the space.", "Our own script averages the atoms' charges, and gives any maximum of the density on a bond between two like atoms of a non-metal or metalloid to those atoms.", "Electrons between the atoms, as in an electride, count as an atom's unless the density has a maximum there.", "The values leave out spin–orbit coupling.", "The remaining notes are on the crystal's structure and ground state.", "r²SCAN puts the magnetic metals Cr, Fe and Co too low in energy beside many of their compounds, so one that has been made can seem unstable, most of all where that element is among its competing phases.", "r²SCAN can give a metal moments that are too large, or that the real one lacks, and can choose the wrong order."], "structure": {"cell": {"a": 4.257, "c": 9.613}, "sites": [["La", "2g", 0, 0.5, 0.2577], ["Co", "1a", 0, 0, 0], ["Co", "2g", 0, 0.5, 0.6063], ["Pt", "1b", 0.5, 0.5, 0], ["As", "1c", 0.5, 0.5, 0.5], ["As", "1d", 0, 0, 0.5], ["As", "2g", 0, 0.5, 0.8533]], "relaxed_in": "r²SCAN", "starting_structure": "a calculated one from the Alexandria database"}, "values": {"mean_charges_e": {"La": 1.56, "Co": -0.01, "Pt": -0.82, "As": -0.57}, "charges_of_unlike_sites_e": {"Co1": 0.23, "Co2": -0.12, "As1": -0.54, "As2": -0.54, "As3": -0.6}, "mean_basin_volumes_Å3": {"La": 20.0, "Co": 12.9, "Pt": 21.0, "As": 18.6}}, "ground_state": {"method": "r²SCAN", "program": "our DFT code", "energy_above_hull_meV_per_atom": 72, "magnetic_order": "antiferromagnetic"}, "run_times": {"this_property": ["Our DFT code, r²SCAN single point with Bader charges (20 atoms, 256 k-points, spin-polarised): 1.8 min on 16 vCPUs (AMD EPYC)."]}}